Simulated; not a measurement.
{"formula": "BiUSe4", "space_group": "C2/m", "property": "band gap", "method": {"name": "HSE06, without phonons or spin–orbit coupling", "program": "dft", "known_error": "We have no test on such magnets, and in our tests on four magnetic dioxides of actinides HSE06 missed the measured gap by 0.3 eV on average."}, "notes": ["Whether the gap is direct is judged in the zone of the magnetic cell, which is twice as large as the crystal's primitive cell and folds its bands.", "Spin–orbit coupling, which is left out, splits a partly filled f shell, and may change this gap markedly.", "The remaining notes are on the crystal's structure and ground state.", "A partly filled 5f shell has several states in r²SCAN, and a calculation can end in one that is up to 0.1 eV per atom above the lowest, with another gap and another ranking of the magnetic orders.", "The ground state's moments on uranium are the spins alone, without the orbital moments that spin–orbit coupling brings. The real moments on uranium, and their order, may be quite different, or they may vanish.", "r²SCAN puts the filled 5f levels of uranium too high and the empty ones too low, so the real gap may be much wider than r²SCAN's.", "r²SCAN+rVV10 can choose the wrong magnetic order, or give one to a crystal that really has none."], "structure": {"cell": {"a": 12.483, "b": 4.157, "c": 7.137, "beta": 101.04}, "sites": [["Bi", "2a", 0, 0, 0], ["U", "2d", 0, 0.5, 0.5], ["Se", "4i", 0.1241, 0, 0.3915], ["Se", "4i", 0.3718, 0, 0.1454]], "relaxed_in": "r²SCAN+rVV10", "starting_structure": "a calculated one from the Alexandria database"}, "values": {"band_gap_eV": 1.68, "gap_type": "indirect", "least_direct_gap_eV": 1.74, "band_gap_with_spin_orbit_eV": null}, "ground_state": {"method": "r²SCAN+rVV10", "program": "dft", "energy_above_hull_meV_per_atom": 45, "band_gap_eV": 1.01, "band_gap_with_spin_orbit_eV": 0.87, "magnetic_order": "antiferromagnetic"}, "notes_on_the_results": {"notes": ["HSE06 with spin–orbit coupling isn't set up here for magnets. The change that the coupling makes in r²SCAN+rVV10 would leave a gap of 1.54 eV, but what it does to this partly filled shell there needn't hold in HSE06."]}, "run_times": {"this_property": ["HSE06 single point with band energies, 2 runs (12 atoms, 24 k-points, bands at 4 k-points, spin-polarised): 11 to 15 min each on 16 vCPUs (Intel Xeon).", "PBEsol+U single point, 2 runs (12 atoms, 12 k-points, spin-polarised): 12 to 32 s each on 4 vCPUs (AMD EPYC).", "PBEsol+U search for the lowest filling of the orbitals (12 atoms, 12 k-points, spin-polarised, light settings): 47 s on 4 vCPUs (AMD EPYC).", "Together these used 7.0 vCPU-hours."]}}